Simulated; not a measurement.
{"film": "amorphous Al–Sn–Zn oxide (Al:Sn:Zn = 1:2:4)", "defect": "one added H", "series": "Added H atoms in amorphous Al–Sn–Zn oxide (Al:Sn:Zn = 1:2:4), from site to site", "method": "Plane-wave PAW DFT in our DFT code, at the one k-point (¼, ¼, ¼) and at the film's own fixed lattice. r²SCAN found the structures, with the middle of a smooth cutoff at 330 eV in the searches and then at 540 eV. HSE06, DD-PBE0 and HISS are single points at those structures, at 510 eV. DD-PBE0 has 1/ε∞ = 0.287 of exact exchange, by the film's calculated ε∞, and HISS is a double range-separated hybrid. An even number of electrons was relaxed without spin, and then tested for a lower magnetic state in r²SCAN, but in the hybrids only at saddles with a narrow gap. \"HSE06, relaxed\" is no single point, but has each structure converged again in HSE06. At each charge DFT relaxed starting structures about the site, and for a full shell that stayed there a learned potential proposed more. The lowest form at the site was taken, which needn't be the lowest in the cell. Where hops were searched, it then settled, step by step, into any lower minimum that it reaches with its electrons kept, either over less than 0.2 eV or, if that minimum is no hop away, by a way no higher than its lowest hop. Values are for the settled form unless they say otherwise. H was searched throughout one sphere, of radius 3.5 Å about an O, so its forms lie at different places. At +1 it's a hydroxyl. At −1 it was searched as H⁻ on metal, and separately as a hydroxyl beside two electrons that metals trap within 4.2 Å of the H, and a level takes the lower of those in each method unless it says otherwise. That second search mostly began by drawing two metals together as the O between them made way, or by making room for a lone pair on any Sn, Sb or Ge. It had no learned potential, hops or settling, so how fast its form arises is unknown, and charge 0 wasn't started from it. A hop moves an O or H by over 1.5 Å to another site, or changes what an H is bonded to. It keeps any trapped electrons at every minimum and saddle on its way, and in r²SCAN has a barrier back of at least 0.15 eV. Its barrier is r²SCAN's highest saddle over the start, with no zero-point energy or correction for images. Where it has several, those within 0.1 eV of that one were tested too, and some lower ones, as where its prefactor is large. Its rate adds the waiting time over any of them that lengthens the wait by a quarter or more in some method. An untested one may still be the slowest. A rate is along that one way, and counts no time in any minimum but the start. A hop's end may fall further. A single hop may be undone, so these aren't the activation energies of diffusion. Climbing-image nudged elastic bands (NEBs) ran towards the likeliest neighbouring minima. A saddle was sought at each hump, and any that converged was relaxed down both sides, until saddles, or NEBs with no hump, joined the two ends, or a few rounds had run. The lowest hops found are given, with each sort of end in turn. Rates are from harmonic transition-state theory with quantum modes and no thermal expansion, times Skodje and Truhlar's tunnelling factor for a parabolic barrier. A prefactor is one saddle's rate divided by exp(−barrier/kT), so it includes the zero-point energy, which the barrier leaves out. Every method's rate has r²SCAN's prefactor, in which any other mode within 15 cm⁻¹ of zero counts as 15. The modes are the whole cell's, at the lower cutoff. Structures and charges are r²SCAN's. A metal counts as bonded to O and to H within 2.35 and 2.2 Å for Al, 2.6 and 2.35 Å for Sn and 2.5 and 2.25 Å for Zn. A bond to O is broken or made if it passes that by 0.15 Å on both sides. Coordinates are in Å from the O, the vacant site, the H or the middle of two H.", "film's_making": "The film is modelled by 6 cubic and periodic cells of 165 atoms, with no surface and no hydrogen of their own. They're fully oxidised (Al at +3, Sn at +4, Zn at +2), so no cation dopes them, and they have no carriers. A learned potential cooled each from a melt, at 30 K/ps from 1,900 to 700 K, at no pressure. Its cations began mixed at random, and cells so small can't show whether they would separate. r²SCAN relaxed the cells to zero pressure, though a cube keeps a shear stress, mostly of 1 to 2 GPa, and aged them: it put a vacancy (neutral, and +2) or a proton at each O, or a hydride beside each metal atom, relaxed, undid that and relaxed again, and kept forms that were over 0.04 eV lower with no O–O or metal–metal bond. A wider search can still find lower ones. A sputtered or ALD film isn't made so, and its structure may differ.", "known_errors": "A random sample of defects was repeated, across some tens of amorphous oxides of In or Sn with various other cations. At the same structures, 55 r²SCAN barriers differed in VASP by 0.04 eV (root mean square; 5% of their mean). Against the RPA at the same structures, 227 barriers differed by 14% of their mean in r²SCAN, 8% in HSE06, 7% in DD-PBE0 and 18% in HISS (root mean squares). On average r²SCAN's were 7% lower, and HISS's 7% higher. The following tests are of the same methods in amorphous In–Ga–Zn oxides, and not in this film. At 34 sites r²SCAN's search was repeated with twice the effort and another seed. Of their 50 lowest barriers, 37 stayed within 0.05 eV. The rest moved by a median of 24%, and three several-fold, mostly as the defect began in another form. At the full cutoff and with opposite finite differences, 12 hops' r²SCAN prefactors moved by 0.08 of a decade (root mean square; 20%), but the harmonic approximation itself wasn't tested. Converged again in cells eight times as large, in r²SCAN at the lower cutoff, 61 barriers moved by 0.10 eV (root mean square; 12% of their mean), and most where the defect rearranges the film widely. Nine more had saddles whose filled level lay over r²SCAN's conduction edge or within 0.3 eV of it, and at least four of those ionised. Even with their electrons kept at the defect, the nine fell by 25% on average (17% in HSE06 at those structures), and two by over 75%. ", "lab_check": "Nothing that this method gives for defects in this film has been checked against measurements. Against six measured amorphous oxides with Sn or Mg, HSE06's gaps were on average 31% too narrow, and HISS's and DD-PBE0's 12 and 15% off (root mean squares). What follows is of the same method in oxides of In, Ga and Zn alone. We found no measurement of single hops in a film, or of H⁻'s, so only H⁺'s long-range diffusion was tested. For H⁺ in crystalline In₂O₃, HSE06's diffusivity at 450 °C was 6 times the measured one, within our bar of 30 times, but its activation energy was 44% (0.21 eV) too high, which misses our bar of 25%. In amorphous InGaZnO₄, HSE06's diffusivity (a geometric mean of eight cells) was off from four measured ones by a factor of 12 (from the logarithms' root mean square), within the bar of 30, being about 12 times too low at 100 °C and 19 times too high at 400. Its activation energy was 54% (0.44 eV) over the slope through those four, which misses the bar of 25%, and the other methods' were 46 to 68% over. The search was widened after the first comparison, in which HSE06 had a factor of 14 and 61%. The four are from one study, by way of a later paper's figure, of films rich in H whose ratio we took to be 1:1:1, and don't lie on one line: deuterium's slope up to 200 °C is 0.89 eV, and H's from 300 °C is 1.29. In crystalline ZnO, where we set no bar as measured slopes disagree, HSE06's diffusivity at 300 °C was about 85 times two measured ones, which traps may lower. Models of films' anneals and transistors' drift that were built on like calculations have missed their tests against measurements.", "cell": {"atoms": "Al10 Sn20 Zn40 O95", "side_Å": 12.66, "film's_density_g/cm³": 5.56}, "site": "cell 5, site 86, an O that was chosen at random, apart from its cell's others", "charges": [{"charge": "+1", "start": {"hydrogen_is": "a hydroxyl", "hydrogen": [{"nearest_O_Å": 0.99, "next_O_Å": 1.75, "between_those_O_Å": 2.7, "nearest_O's_metals": "Zn at 2.02 Å (4 O), Zn at 2.06 Å (4 O), Sn at 2.39 Å (6 O)", "Bader_charge_e": 0.61}]}, "search": "19 relaxations at neighbouring places, 37 NEBs and 43 saddles", "hops": [{"hop": "the proton moves to another O", "saddles_on_the_way": 2, "H_moves_Å": [2.87], "film's_change": {"furthest_move": "O by 0.64 Å", "move_over_0.5_Å": "1 O", "bonds_broken": "1 Sn–O and 2 Zn–O", "bonds_made": "2 Zn–O"}, "saddle": {"its_unstable_mode_moves_most": "H", "hydrogen": [{"nearest_O_Å": 1.208, "next_O_Å": 1.27, "between_those_O_Å": 2.43, "nearest_O's_metals": "Al at 1.78 Å (5 O), Zn at 2.08 Å (4 O), Zn at 2.14 Å (5 O)", "Bader_charge_e": 0.6}], "atoms_within_3.5_Å_of_the_moving_H_xyz": "H 0.00 0.00 0.00; O 0.46 -1.11 0.10; O -0.06 1.20 -0.43; Zn 1.76 0.19 -0.87; Al -0.52 -2.30 -0.79; O -0.81 -0.77 -2.40; Zn -1.09 1.22 -2.11; O 2.41 1.26 0.54; Sn 0.79 2.50 0.97; O 0.47 1.12 2.53; Zn -1.25 0.31 2.73; O -1.76 -1.47 2.11; Zn 2.27 0.18 2.22; O -2.79 0.90 1.38; Zn 1.45 -2.69 1.17; O -2.31 -2.21 -0.73; O 2.17 -0.53 -2.54; Sn -3.16 -1.03 0.71; O -2.79 1.67 -1.24", "imaginary_wavenumber_cm⁻¹": 1075}, "end": {"hydrogen_is": "a hydroxyl", "hydrogen": [{"nearest_O_Å": 0.971, "next_O_Å": 2.41, "between_those_O_Å": 2.93, "nearest_O's_metals": "Zn at 2.04 Å (4 O), Zn at 2.13 Å (4 O), Sn at 2.18 Å (6 O)", "Bader_charge_e": 0.57}]}, "end_over_the_start_eV": {"r²SCAN": 0.23, "HSE06": 0.16, "DD-PBE0": 0.13, "HISS": 0.0, "HSE06, relaxed": 0.17}, "barrier_eV": {"r²SCAN": 0.76, "HSE06": 0.74, "DD-PBE0": 0.73, "HISS": 0.68, "HSE06, relaxed": 0.75}, "barrier's_range_across_methods": {"eV": 0.08, "percent_of_their_mean": 11}, "zero-point_change_eV": -0.09, "rates": {"100 °C": {"prefactor_THz": 51.0, "log10_of_the_rate_per_second": {"r²SCAN": 3.5, "HSE06": 3.8, "DD-PBE0": 3.8, "HISS": 4.5, "HSE06, relaxed": 3.6}, "range_in_decades": 1.1, "H's_rate_over_D's": 5.2}, "250 °C": {"prefactor_THz": 15.0, "log10_of_the_rate_per_second": {"r²SCAN": 5.9, "HSE06": 6.1, "DD-PBE0": 6.1, "HISS": 6.6, "HSE06, relaxed": 5.9}, "range_in_decades": 0.8, "H's_rate_over_D's": 3.0}, "400 °C": {"prefactor_THz": 8.4, "log10_of_the_rate_per_second": {"r²SCAN": 7.2, "HSE06": 7.4, "DD-PBE0": 7.4, "HISS": 7.8, "HSE06, relaxed": 7.3}, "range_in_decades": 0.6, "H's_rate_over_D's": 2.3}}}, {"hop": "the proton moves to another O", "saddles_on_the_way": 2, "H_moves_Å": [2.99], "film's_change": {"furthest_move": "Zn by 1.48 Å", "move_over_0.5_Å": "2 Zn and 1 O", "bonds_broken": "1 Sn–O and 3 Zn–O", "bonds_made": "3 Zn–O"}, "saddle": {"its_unstable_mode_moves_most": "H", "hydrogen": [{"nearest_O_Å": 1.239, "next_O_Å": 1.25, "between_those_O_Å": 2.48, "nearest_O's_metals": "Al at 1.78 Å (4 O), Zn at 2.05 Å (4 O), Zn at 2.12 Å (5 O)", "Bader_charge_e": 0.62}], "atoms_within_3.5_Å_of_the_moving_H_xyz": "H 0.00 0.00 0.00; O 0.18 -0.88 -0.85; O 0.06 0.93 0.84; Zn 2.16 0.41 0.84; Zn 0.99 0.54 -2.09; Zn -1.64 0.58 1.64; O -2.13 -1.21 0.99; O 2.06 1.52 -0.73; Zn 1.19 -2.49 0.10; O -0.30 1.97 -1.93; Al -0.82 -2.06 -1.72; Sn 0.45 2.77 -0.25; O 2.40 -1.43 1.07; O -3.14 1.17 0.24", "imaginary_wavenumber_cm⁻¹": 1057}, "end": {"hydrogen_is": "a hydroxyl", "hydrogen": [{"nearest_O_Å": 0.97, "next_O_Å": 2.67, "between_those_O_Å": 2.9, "nearest_O's_metals": "Zn at 1.94 Å (4 O), Zn at 2.18 Å (5 O), Sn at 2.20 Å (6 O)", "Bader_charge_e": 0.6}]}, "end_over_the_start_eV": {"r²SCAN": 0.31, "HSE06": 0.31, "DD-PBE0": 0.29, "HISS": 0.2, "HSE06, relaxed": 0.29}, "barrier_eV": {"r²SCAN": 0.9, "HSE06": 0.9, "DD-PBE0": 0.9, "HISS": 0.82, "HSE06, relaxed": 0.91}, "barrier's_range_across_methods": {"eV": 0.09, "percent_of_their_mean": 10}, "zero-point_change_eV": -0.08, "rates": {"100 °C": {"prefactor_THz": 78.0, "log10_of_the_rate_per_second": {"r²SCAN": 1.8, "HSE06": 1.7, "DD-PBE0": 1.7, "HISS": 2.8, "HSE06, relaxed": 1.6}, "range_in_decades": 1.2, "H's_rate_over_D's": 5.3}, "250 °C": {"prefactor_THz": 25.0, "log10_of_the_rate_per_second": {"r²SCAN": 4.7, "HSE06": 4.7, "DD-PBE0": 4.7, "HISS": 5.5, "HSE06, relaxed": 4.6}, "range_in_decades": 0.9, "H's_rate_over_D's": 3.0}, "400 °C": {"prefactor_THz": 14.0, "log10_of_the_rate_per_second": {"r²SCAN": 6.4, "HSE06": 6.4, "DD-PBE0": 6.4, "HISS": 7.0, "HSE06, relaxed": 6.3}, "range_in_decades": 0.7, "H's_rate_over_D's": 2.4}}}, {"hop": "the proton moves to another O", "saddles_on_the_way": 2, "H_moves_Å": [3.78], "film's_change": {"furthest_move": "Zn by 0.48 Å", "bonds_broken": "2 Zn–O", "bonds_made": "1 Zn–O"}, "saddle": {"its_unstable_mode_moves_most": "H", "hydrogen": [{"nearest_O_Å": 1.171, "next_O_Å": 1.32, "between_those_O_Å": 2.38, "nearest_O's_metals": "Zn at 1.98 Å (4 O), Sn at 2.14 Å (6 O), Sn at 2.40 Å (6 O)", "Bader_charge_e": 0.59}], "atoms_within_3.5_Å_of_the_moving_H_xyz": "H 0.00 0.00 0.00; O -0.95 -0.26 -0.63; O 1.30 0.18 -0.02; Sn 0.26 0.94 -1.92; Zn -0.55 -2.19 -0.45; Zn 1.37 -0.87 1.67; O -0.37 -0.41 2.42; O 0.63 2.57 -0.72; Zn 2.11 1.87 0.57; O 1.15 -2.65 0.73; O 1.10 -0.54 -3.03; Zn -0.60 3.15 0.68; Zn -1.95 -1.46 2.24; O 0.95 2.49 2.04; O -1.78 2.18 1.86; O -1.50 0.93 -2.94; Sn -2.98 0.50 -1.65", "imaginary_wavenumber_cm⁻¹": 1094}, "end": {"hydrogen_is": "a hydroxyl", "hydrogen": [{"nearest_O_Å": 0.99, "next_O_Å": 1.86, "between_those_O_Å": 2.78, "nearest_O's_metals": "Zn at 2.05 Å (4 O), Sn at 2.19 Å (6 O), Sn at 2.37 Å (6 O)", "Bader_charge_e": 0.61}]}, "end_over_the_start_eV": {"r²SCAN": 0.3, "HSE06": 0.31, "DD-PBE0": 0.31, "HISS": 0.28, "HSE06, relaxed": 0.31}, "barrier_eV": {"r²SCAN": 1.18, "HSE06": 1.26, "DD-PBE0": 1.29, "HISS": 1.39, "HSE06, relaxed": 1.26}, "barrier's_range_across_methods": {"eV": 0.21, "percent_of_their_mean": 17}, "zero-point_change_eV": -0.13, "rates": {"100 °C": {"prefactor_THz": 570.0, "log10_of_the_rate_per_second": {"r²SCAN": -1.1, "HSE06": -2.2, "DD-PBE0": -2.7, "HISS": -4.0, "HSE06, relaxed": -2.3}, "range_in_decades": 2.9, "H's_rate_over_D's": 5.1}, "250 °C": {"prefactor_THz": 140.0, "log10_of_the_rate_per_second": {"r²SCAN": 2.8, "HSE06": 2.0, "DD-PBE0": 1.7, "HISS": 0.7, "HSE06, relaxed": 2.0}, "range_in_decades": 2.1, "H's_rate_over_D's": 3.0}, "400 °C": {"prefactor_THz": 72.0, "log10_of_the_rate_per_second": {"r²SCAN": 5.0, "HSE06": 4.5, "DD-PBE0": 4.2, "HISS": 3.4, "HSE06, relaxed": 4.4}, "range_in_decades": 1.6, "H's_rate_over_D's": 2.3}}}]}, {"charge": "−1", "start": {"hydrogen_is": "H on metal", "hydrogen": [{"nearest_O_Å": 2.331, "its_metals": "Zn at 1.59 Å (3 O), Sn at 1.90 Å (5 O)", "Bader_charge_e": -0.42}]}, "search": "43 relaxations at neighbouring places, 13 NEBs and 19 saddles", "ionising": "It can give electrons to the conduction band, as it becomes a hydroxyl. In r²SCAN the lowest such way found has its top 1.22 eV over the start. That is only an upper bound, and has no rate, since the band lies well over its true edge at this k-point.", "hops": [{"hop": "H moves among the metals", "saddles_on_the_way": 1, "H_moves_Å": [2.22], "film's_change": {"furthest_move": "Zn by 1.15 Å", "move_over_0.5_Å": "2 Zn and 2 O", "bonds_broken": "5 Zn–O", "bonds_made": "5 Zn–O"}, "saddle": {"its_unstable_mode_moves_most": "H", "hydrogen": [{"nearest_O_Å": 2.306, "its_metals": "Zn at 1.60 Å (4 O), Zn at 1.96 Å (4 O)", "Bader_charge_e": -0.44}], "atoms_within_3.5_Å_of_the_moving_H_xyz": "H 0.00 0.00 0.00; Zn 1.23 -0.96 -0.35; Zn -1.08 1.63 0.01; O -1.47 0.64 -1.66; O -1.04 0.56 2.04; Sn -1.38 -1.34 1.43; O 0.32 -2.23 1.14; O 2.05 0.54 -1.55; Zn 0.23 0.92 -2.51; O 0.47 2.77 0.20; O -3.01 -0.70 0.47; O 2.71 -1.21 1.06; O 1.13 -2.36 -1.81; Zn 2.17 2.36 -0.64; Sn -2.82 -0.81 -1.54; O -1.68 -2.59 -1.34; Al 1.62 -1.97 2.27", "imaginary_wavenumber_cm⁻¹": 81}, "end": {"hydrogen_is": "H on metal", "hydrogen": [{"nearest_O_Å": 2.397, "its_metals": "Zn at 1.68 Å (4 O), Zn at 1.86 Å (4 O)", "Bader_charge_e": -0.44}]}, "end_over_the_start_eV": {"r²SCAN": 0.29, "HSE06": 0.31, "DD-PBE0": 0.32, "HISS": 0.37, "HSE06, relaxed": 0.32}, "barrier_eV": {"r²SCAN": 0.48, "HSE06": 0.48, "DD-PBE0": 0.48, "HISS": 0.5, "HSE06, relaxed": 0.5}, "barrier's_range_across_methods": {"eV": 0.03, "percent_of_their_mean": 6}, "zero-point_change_eV": -0.02, "rates": {"100 °C": {"prefactor_THz": 4.4, "log10_of_the_rate_per_second": {"r²SCAN": 6.2, "HSE06": 6.2, "DD-PBE0": 6.1, "HISS": 5.8, "HSE06, relaxed": 5.9}, "range_in_decades": 0.4, "H's_rate_over_D's": 1.2}, "250 °C": {"prefactor_THz": 4.0, "log10_of_the_rate_per_second": {"r²SCAN": 8.0, "HSE06": 8.0, "DD-PBE0": 8.0, "HISS": 7.7, "HSE06, relaxed": 7.8}, "range_in_decades": 0.3, "H's_rate_over_D's": 1.2}, "400 °C": {"prefactor_THz": 3.8, "log10_of_the_rate_per_second": {"r²SCAN": 9.0, "HSE06": 9.0, "DD-PBE0": 9.0, "HISS": 8.8, "HSE06, relaxed": 8.9}, "range_in_decades": 0.2, "H's_rate_over_D's": 1.1}}}, {"hop": "from H on metal to a hydroxyl", "saddles_on_the_way": 1, "H_moves_Å": [2.48], "film's_change": {"furthest_move": "Zn by 0.79 Å", "move_over_0.5_Å": "1 Zn", "bonds_broken": "1 Zn–O", "bonds_made": "1 Zn–O"}, "saddle": {"its_unstable_mode_moves_most": "H", "hydrogen": [{"nearest_O_Å": 1.384, "next_O_Å": 2.73, "between_those_O_Å": 3.45, "nearest_O's_metals": "Zn at 1.99 Å (5 O), Zn at 2.00 Å (4 O), Sn at 2.08 Å (5 O)", "its_metals": "Zn at 1.80 Å (3 O), Sn at 2.14 Å (5 O)", "Bader_charge_e": 0.04}], "atoms_within_3.5_Å_of_the_moving_H_xyz": "H 0.00 0.00 0.00; O -0.83 0.35 1.05; Zn 1.03 -0.87 -1.19; Sn -1.37 -1.57 0.47; O -1.28 0.47 -2.36; O 0.37 2.76 -0.74; O 0.13 -2.80 0.77; O 2.58 -1.40 0.16; Zn -0.11 0.70 2.88; O 1.35 -0.83 2.60; Al 1.60 -2.14 1.46; Zn -2.43 1.54 1.22; O 1.98 0.47 -2.38; O -3.02 -0.83 -0.37; Zn -1.31 2.35 -1.66; Zn 2.09 2.32 -1.51", "imaginary_wavenumber_cm⁻¹": 1327}, "end": {"hydrogen_is": "a hydroxyl", "hydrogen": [{"nearest_O_Å": 0.988, "next_O_Å": 1.82, "between_those_O_Å": 2.76, "nearest_O's_metals": "Zn at 2.01 Å (5 O), Zn at 2.06 Å (4 O), Sn at 2.24 Å (4 O)", "Bader_charge_e": 0.62}], "trapped_electrons": {"of_the_highest_filled_level": "Zn with 3 O has 18% (and gains 0.39 e), Sn with 4 O has 17% (and gains 0.74 e)", "closest_of_those_metals": "Zn–Sn at 2.61 Å, against 3.32 in the perfect film"}}, "end_over_the_start_eV": {"r²SCAN": -0.6, "HSE06": -0.64, "DD-PBE0": -0.6, "HISS": -0.47, "HSE06, relaxed": -0.63}, "barrier_eV": {"r²SCAN": 0.86, "HSE06": 0.99, "DD-PBE0": 1.07, "HISS": 1.34, "HSE06, relaxed": 0.99}, "barrier's_range_across_methods": {"eV": 0.47, "percent_of_their_mean": 45}, "zero-point_change_eV": -0.13, "rates": {"100 °C": {"prefactor_THz": 1200.0, "log10_of_the_rate_per_second": {"HSE06": 1.8, "DD-PBE0": 0.6, "HISS": -3.0, "HSE06, relaxed": 1.7}, "range_in_decades": 4.7, "H's_rate_over_D's": 5.5}, "250 °C": {"prefactor_THz": 230.0, "log10_of_the_rate_per_second": {"HSE06": 4.9, "DD-PBE0": 4.0, "HISS": 1.5, "HSE06, relaxed": 4.8}, "range_in_decades": 3.4, "H's_rate_over_D's": 2.6}, "400 °C": {"prefactor_THz": 120.0, "log10_of_the_rate_per_second": {"HSE06": 6.7, "DD-PBE0": 6.0, "HISS": 4.1, "HSE06, relaxed": 6.7}, "range_in_decades": 2.6, "H's_rate_over_D's": 2.0}}, "notes": ["At the saddle, in r²SCAN, the highest filled level lies over the conduction edge or within 0.3 eV of it, so in a larger cell the band may take its electrons."]}]}], "note_on_the_runs": "A run of rough relaxations has up to four, with the time of all and the steps of the longest.", "run_times": ["rough r²SCAN relaxations of a search, in our DFT code, 17 runs (166 atoms): 359 to 1,817 s each on 4 vCPUs (AMD EPYC, Intel Xeon).", "rough r²SCAN bands, with their saddles and descents, in our DFT code, 50 runs (166 atoms): 154 to 9,719 s each on 4 vCPUs (AMD EPYC, Intel Xeon).", "r²SCAN saddle search and single point, in our DFT code, 6 runs (166 atoms): 219 to 670 s each on 8 vCPUs (AMD EPYC, Intel Xeon).", "single points in HSE06, DD-PBE0, HISS, with the search for lower states, in our DFT code, 10 runs (166 atoms): 38 to 100 s each on one H100.", "HSE06 saddle search and single point, in our DFT code, 5 runs (166 atoms): 26 to 41 s each on one H100.", "r²SCAN relaxation and single point, in our DFT code, 5 runs (166 atoms): 256 to 548 s each on 8 vCPUs (Intel Xeon).", "HSE06 relaxation and single point, in our DFT code, 5 runs (166 atoms): 23 to 33 s each on one H100.", "the whole cell's rough r²SCAN force constants, by finite differences, in our DFT code, 7 runs (166 atoms): 174 to 244 s each on one H100."]}